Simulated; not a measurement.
{"title": "H• breaking the last Ge–Ge back bond of (*Ge)GeF₃, on Ge(110), with one F on each top Ge atom (after 2 F₂)", "sort": "a radical's attack on the last back bond", "process": "chemical etching, by neutral molecules or atoms in a vacuum, with no ions, light or solvent", "equation": "(*Ge)GeF₃ + H(g) → *Ge• + GeHF₃(g)", "notation": "A star marks an atom that is bound to the rest of the solid, a dot a dangling bond, and (g) one molecule or atom in the gas.", "surface": "Ge(110), with one F on each top Ge atom. It was made from the H-ended face, with F in place of each H. The surface had already been through (*Ge)(*GeF)₂GeF + F₂(g) → (*Ge)(*GeF)GeF₂ + *GeF₂. Then came (*Ge)(*GeF)GeF₂ + F₂(g) → (*Ge)GeF₃ + *GeF₂. Each earlier step gave the lowest such product that a search found, whatever its barrier.", "molecules": ["H, hydrogen atom"], "series": [{"series": "A radical breaks one of a surface atom's bonds (the surface: Ge(110), with one F on each top Ge atom; the site: 1; the bond: to *Ge (a back bond); the atom's end groups: F₃; the atom's bonds to the solid: 1; the atom that the radical attacks: the reacting one; the earlier steps: 2 × F₂)", "what_changes": "the etchant", "here": "H"}, {"series": "A radical breaks one of a surface atom's bonds (the etchant: H; the atom's end groups: F₃; the atom's bonds to the solid: 1; the atom that the radical attacks: the reacting one; the earlier steps: 2 × F₂; the kind of bond: one to the solid)", "what_changes": "the surface and its site", "here": "Ge(110), with one F on each top Ge atom; site 1; (*Ge)GeF₃; bond to *Ge (a back bond)"}, {"series": "A radical breaks one of a surface atom's bonds (the etchant: H; the surface: Ge(110), with one F on each top Ge atom; the site: 1; the atom's end groups at first: F; the atom that the radical attacks: the reacting one; the kind of bond: one to the solid; the earlier steps' gas: F₂)", "what_changes": "the number of earlier steps on that atom, and where an atom has unlike bonds the one that breaks", "here": "2, (*Ge)GeF₃, bond to *Ge (a back bond)"}], "method": {"slab": "The slab was cut from the bulk crystal, with 5 atomic layers and an H-capped back. The lowest layer and its H are held. For this record DFT relaxed all but the 24 held atoms of the slab's 88 (Ge₆₀H₁₂F₁₆), in a periodic cell of 12.00 by 11.31 Å at 90° (1.36 nm²) that is 25 Å high.", "dft": "Plane-wave PAW DFT, with a cutoff of 570 eV (around which the plane waves fade out), a 2×2 mesh of k-points shifted from Γ by 0.5 and 0.5 of a step, Gaussian smearing of 0.01 eV and a dipole correction. Each gas is one molecule in a box, at the same cutoff. Structures were converged on r²SCAN+rVV10's own forces, to 0.03 eV/Å unless a doubt says otherwise, by our optimiser, in which a learned potential only chooses the next point. Each energy is then a single point with a search for lower electronic states, magnetic ones included. The values in HSE06-D3(BJ), rev-vdW-DF2 and RPBE are such single points on r²SCAN+rVV10's structures, and not those methods' own minima or saddles. RPBE has no dispersion term, so can put a state that dispersion binds, as it does a large adsorbed molecule, far too high.", "search": "Paths were searched with the potential PET-MAD (PET-MAD-S 1.6, learned from r²SCAN without spin), with D3(BJ) added. From 1 choice of reacting atoms it relaxed 97 poses with the bonds half made, tried to climb from 5 of them to saddles, and drove the bonds from 10 other starts, and found 12 paths, repeats included. The lowest paths, if any, were then tried in DFT. Each saddle has a negative curvature in DFT, and was followed down on both sides. A lower path, or another reaction altogether, may exist. Any barrier between the gas and the path's start wasn't searched for in DFT. Beside those counts, a second search from 22 new starts, with another learned potential, offered DFT no further path. Paths that begin after some other reaction were refused. The lowest product was also sought by a second search, from new starts. DFT's best path from those searches began with the radical already bound, with its top at -1.04 eV from the reactants apart in r²SCAN+rVV10. In a further try DFT led the etchant to the bond along 5 open lines, which PET-MAD had helped to choose. On a line, one of the etchant's atoms was held near points 0.2 Å apart while the rest relaxed roughly, and was then let go. Saddles were sought freely from the humps of any line that ended as asked. Of 5 starts, 1 gave the step's new bonds with no other change, and 4 took the etchant to another atom or bond. The path that is given came from that try.", "clusters": "A value “on a cluster” is the slab's in HSE06-D3(BJ), plus the named method's less HSE06-D3(BJ)'s on H16F5Ge9, which is cut from each structure around the reacting atoms, with H on its 15 cut bonds. A gas is its own cluster. Those runs are the DFT code's, all-electron and scalar-relativistic, with the functionals in x2c-TZVPPall with added diffuse functions, and with no counterpoise correction. Whatever the cluster leaves out, such as most of a molecule's binding by dispersion, stays the hybrid's. As a test of the cut, the change from r²SCAN+rVV10 to HSE06-D3(BJ) in the barrier differs by 0.01 eV between cluster and slab, or 3% of that value.", "zero_point_terms": "They are harmonic, from the vibrations of 10 atoms at and around the reacting bonds, with all the others held.", "warnings": "The optimiser's points go through the program's interface for dynamics, which can warn of a trajectory's energy whenever the search jumps to an unrelated structure. A real change of electronic state at a given structure shows against its single point, and is then listed as a doubt."}, "known_errors": ["For five abstractions of H from silanes and germane by H or Br atoms in the gas, whose measured activation energies are 0.03 to 0.22 eV, r²SCAN+rVV10 and HSE06-D3(BJ) gave no barrier, and CCSD(T) on r²SCAN+rVV10's paths was 67% too low, so all missed our mark. The highest step of one atom's removal didn't predict the measured activation energies of eight whole etches of Si and SiO₂, and missed our mark. Three of those, all by halogens or their atoms, had a stage for which no path to a stable product was found, and the other five were off by 0.8 eV on average (about 80%).", "In a random 44 steps with a whole barrier, a harder search from another seed moved that by a mean 0.04 eV (3%), and lowered no highest saddle by over 0.05 eV, but in two it found only a barrier 0.3 or 0.5 eV (5 or 48%) higher. Of eight with a partial or stray path, it lowered one by 1.05 eV (75% of those barriers' mean). Of 11 with no barrier, it gave a saddle in one. ", "Energies are electronic ones, extrapolated to no smearing, with no zero-point, thermal or entropy terms and no spin–orbit coupling. They hold for this slab and coverage, and the slab's size wasn't varied for this case.", "A surface that earlier steps prepared may not be in its lowest form. ", "The earlier steps leave the group in a pit, where its neighbours' new atoms can press on it, and its leaving relieves that strain. ", "A radical's barrier depends on the side from which it comes, and even a harder search can miss the best side. "], "doubts": ["Semilocal DFT spreads an unpaired electron too widely, which usually lowers a radical's barriers, and can remove them.", "Some of these results are doubtful; see the notes after them."], "reacting_bonds": {"mechanism_searched": "The radical binds to the reacting Ge atom, and the bond parts. An attack on the bond's other atom is another step.", "site_and_mechanism": "directly", "bonds_to_form": ["Ge49–H89"], "bonds_to_break": ["Ge49–Ge45"]}, "outcome": "Two saddles were found on the path. The step's largest rise is from the path's end to the products apart. A free etchant may well be drawn to another atom first.", "values": [{"quantity": "barrier", "definition": "The energy of saddle 1 less that of the path's start. It's the path's largest rise from a minimum to a later saddle.", "eV": {"r²SCAN+rVV10": 0.41, "HSE06-D3(BJ)": 0.62, "rev-vdW-DF2": 0.21, "RPBE": 0.48, "ωB97M-V on a cluster": 0.69}, "agreement": "The slab's 3 methods with dispersion span 0.41 eV, or 100% of r²SCAN+rVV10's value.", "zero_point_term_to_add_eV": {"r²SCAN+rVV10": 0.04}}, {"quantity": "saddle's energy from the gas", "definition": "The energy of saddle 1 less that of the reactants apart. It's negative where the saddle lies below the gas's level.", "eV": {"r²SCAN+rVV10": 0.36, "HSE06-D3(BJ)": 0.6, "rev-vdW-DF2": 0.16, "RPBE": 0.52, "ωB97M-V on a cluster": 0.71}, "agreement": "The slab's 3 methods with dispersion agree on the sign, and span 0.44 eV, or 122% of r²SCAN+rVV10's value. RPBE, without dispersion, has the same sign as r²SCAN+rVV10.", "zero_point_term_to_add_eV": {"r²SCAN+rVV10": 0.06}}, {"quantity": "reverse barrier", "definition": "The energy of saddle 1 less that of the path's end. It's the largest such rise on the way back from the path's end.", "eV": {"r²SCAN+rVV10": 2.64, "HSE06-D3(BJ)": 2.97, "rev-vdW-DF2": 2.71, "RPBE": 3.44, "ωB97M-V on a cluster": 3.11}, "agreement": "The slab's 3 methods with dispersion span 0.33 eV, or 13% of r²SCAN+rVV10's value.", "zero_point_term_to_add_eV": {"r²SCAN+rVV10": -0.14}}, {"quantity": "largest rise", "definition": "Each method's own largest rise from one state to a later one, between the reactants and the products, among the states that it calculated. In r²SCAN+rVV10 it's from the path's end to the products apart.", "eV": {"r²SCAN+rVV10": 0.71, "HSE06-D3(BJ)": 0.62, "rev-vdW-DF2": 0.47, "RPBE": 0.52, "ωB97M-V on a cluster": 0.71}, "agreement": "The slab's 3 methods with dispersion span 0.24 eV, or 34% of r²SCAN+rVV10's value.", "zero_point_term_to_add_eV": {"r²SCAN+rVV10": -0.03}}, {"quantity": "adsorption energy", "definition": "The energy of the path's start less that of the reactants apart. It's negative where the gas binds, before it reacts. Only places near the reacting sites were searched.", "eV": {"r²SCAN+rVV10": -0.05, "HSE06-D3(BJ)": -0.02, "rev-vdW-DF2": -0.05, "RPBE": 0.04, "ωB97M-V on a cluster": 0.02}, "agreement": "The slab's 3 methods with dispersion agree on the sign, and span 0.03 eV. RPBE, without dispersion, has the opposite sign to r²SCAN+rVV10.", "zero_point_term_to_add_eV": {"r²SCAN+rVV10": 0.02}}, {"quantity": "reaction energy", "definition": "The energy of the products apart less that of the reactants apart. It's negative where the step releases energy. The surface after was relaxed from this path's end, and may not be in its lowest form.", "eV": {"r²SCAN+rVV10": -1.58, "HSE06-D3(BJ)": -1.84, "rev-vdW-DF2": -2.09, "RPBE": -3.31, "ωB97M-V on a cluster": -1.85}, "agreement": "The slab's 3 methods with dispersion agree on the sign, and span 0.51 eV, or 32% of r²SCAN+rVV10's value. RPBE, without dispersion, has the same sign as r²SCAN+rVV10.", "zero_point_term_to_add_eV": {"r²SCAN+rVV10": 0.18}}, {"quantity": "reaction energy before anything leaves", "definition": "The energy of the path's end less that of the reactants apart.", "eV": {"r²SCAN+rVV10": -2.28, "HSE06-D3(BJ)": -2.37, "rev-vdW-DF2": -2.55, "RPBE": -2.91, "ωB97M-V on a cluster": -2.4}, "agreement": "The slab's 3 methods with dispersion agree on the sign, and span 0.27 eV, or 12% of r²SCAN+rVV10's value. RPBE, without dispersion, has the same sign as r²SCAN+rVV10.", "zero_point_term_to_add_eV": {"r²SCAN+rVV10": 0.2}}, {"quantity": "desorption energy of what leaves", "definition": "The energy of the products apart less that of the path's end. It includes the surface's relaxation afterwards, and no barrier to it was searched for.", "eV": {"r²SCAN+rVV10": 0.71, "HSE06-D3(BJ)": 0.53, "rev-vdW-DF2": 0.47, "RPBE": -0.4, "ωB97M-V on a cluster": 0.55}, "agreement": "The slab's 3 methods with dispersion agree on the sign, and span 0.24 eV, or 34% of r²SCAN+rVV10's value. RPBE, without dispersion, has the opposite sign to r²SCAN+rVV10.", "zero_point_term_to_add_eV": {"r²SCAN+rVV10": -0.03}}], "rate_constants": {"about": "log₁₀ of rates in s⁻¹ over one saddle at one site, by harmonic transition-state theory. Each takes its method's energies, and r²SCAN+rVV10's quantum vibrations of the atoms that the zero-point terms cover, with those under 50 cm⁻¹ raised to that. The spread is that of the methods with dispersion. It isn't the whole error, since tunnelling, other paths, anharmonic motion and the other atoms' entropy are left out. None is given where a barrier is too low for the theory, or from a molecule that the method binds by under 3kT. They haven't been checked against measurements, and aren't rates of growth or etching.", "tables": [{"of": "From the gas over saddle 1. It's for a free site and an ideal gas at 1 Torr, and holds while adsorbed molecules mostly desorb again. None is given where they would mostly fill the site.", "rates": [{"celsius": 25, "log10_per_second": {"r²SCAN+rVV10": -1.7, "HSE06-D3(BJ)": -5.7, "rev-vdW-DF2": 1.8, "RPBE": -4.4, "ωB97M-V on a cluster": -7.5}, "spread_in_decades": 9.3}, {"celsius": 250, "log10_per_second": {"r²SCAN+rVV10": 1.2, "HSE06-D3(BJ)": -1.0, "rev-vdW-DF2": 3.2, "RPBE": -0.3, "ωB97M-V on a cluster": -2.1}, "spread_in_decades": 5.3}, {"celsius": 600, "log10_per_second": {"r²SCAN+rVV10": 2.8, "HSE06-D3(BJ)": 1.4, "rev-vdW-DF2": 4.0, "RPBE": 1.9, "ωB97M-V on a cluster": 0.8}, "spread_in_decades": 3.2}]}, {"of": "Backwards from the path's end over saddle 1. The molecule can desorb instead, so this doesn't rank gases by how readily they react.", "rates": [{"celsius": 25, "log10_per_second": {"r²SCAN+rVV10": -30.5, "HSE06-D3(BJ)": -36.0, "rev-vdW-DF2": -31.6, "RPBE": null, "ωB97M-V on a cluster": -38.3}, "spread_in_decades": 7.8}, {"celsius": 250, "log10_per_second": {"r²SCAN+rVV10": -12.2, "HSE06-D3(BJ)": -15.3, "rev-vdW-DF2": -12.8, "RPBE": null, "ωB97M-V on a cluster": -16.6}, "spread_in_decades": 4.4}, {"celsius": 600, "log10_per_second": {"r²SCAN+rVV10": -2.3, "HSE06-D3(BJ)": -4.2, "rev-vdW-DF2": -2.7, "RPBE": null, "ωB97M-V on a cluster": -5.0}, "spread_in_decades": 2.7}]}]}, "notes": ["A separate search over sites and conformers found no product of this equation alone that lies more than 0.05 eV below this path's.", "HSE06-D3(BJ)'s values, and those on a cluster that build on them, are less sure, since the program warned of saddle 2 (gap may close).", "ωB97M-V on a cluster gave no energy for intermediate 1 and saddle 2. A closed shell or a doublet on the cluster can't stand for the slab's spin."], "states": {"about": "All of these are r²SCAN+rVV10's, unless a key names another method. An atom's number is its place in the cell, and a bonded neighbour is any atom within about 1.3 times the sum of the covalent radii, which at a saddle can be a mere contact. Energies count from the surface before the step, with any arriving gas far away. An imaginary wavenumber is from DFT's curvature along a direction that the optimiser's model gave, so its size is a lower limit. Stiff vibrations are the harmonic ones above 1300 cm⁻¹, of the atoms around the reacting bonds alone. Bader's charges are left out where their basins were doubtful, and on a slab with covalent bonds between like atoms, where their signs can mislead. Löwdin's are on another scale, and are too positive by the electrons that their orbitals miss, as their mean shows. Atoms' moments are Hirshfeld's. A slab's gap and edges are those of the whole thin slab at its k-points, surface states and underside included, so they aren't the material's own. Those points omit Γ, so they can overstate even the slab's gap, and serve only to compare states. Where a molecule has no bound empty level, its LUMO is a state of its box. The dipole is the whole cell's, and is positive where its positive end is on top.", "in_order": [{"state": "the surface before the step", "is": "a minimum", "lengths_Å": {"Ge49–Ge45": 2.42}, "bonded_neighbours_Å": {"Ge45": "Ge49 2.42, Ge37 2.43, Ge39 2.45, Ge28 2.47", "Ge49": "F73 1.72, F85 1.72, F87 1.75, F86 2.32, Ge45 2.42"}, "loewdin_charges_e": {"Ge45": -0.02, "Ge49": 1.45, "mean of all atoms": 0.03}, "gap_eV": {"r²SCAN+rVV10": 2.0, "HSE06-D3(BJ)": 2.4}, "band_edges_from_the_vacuum_eV": {"r²SCAN+rVV10": {"highest_filled": -7.65, "lowest_empty": -5.65}, "HSE06-D3(BJ)": {"highest_filled": -7.96, "lowest_empty": -5.57}}, "dipole_e_Å": -2.04}, {"state": "the arriving gas", "is": "an atom of H", "bonded_neighbours_Å": {"H89": "none"}, "loewdin_charges_e": {"H89": 0.0, "mean of all atoms": 0.0}, "moments_muB": {"molecule": 1.0, "H89": 1.0}}, {"state": "the path's start", "is": "a minimum", "energy_eV": -0.05, "lengths_Å": {"Ge49–H89": 3.27, "Ge49–Ge45": 2.42}, "bonded_neighbours_Å": {"Ge45": "Ge49 2.42, Ge37 2.43, Ge39 2.45, Ge28 2.47", "Ge49": "F73 1.72, F85 1.73, F87 1.75, F86 2.33, Ge45 2.42", "H89": "none"}, "loewdin_charges_e": {"Ge45": -0.01, "Ge49": 1.44, "H89": 0.01, "mean of all atoms": 0.03}, "moments_muB": {"cell": 1.0, "H89": 0.93}, "gap_eV": {"r²SCAN+rVV10": 2.0, "HSE06-D3(BJ)": 2.39}, "dipole_e_Å": -2.02}, {"state": "saddle 1", "is": "a saddle", "energy_eV": 0.36, "lengths_Å": {"Ge49–H89": 1.8, "Ge49–Ge45": 2.42}, "angles_deg": {"Ge45–Ge49–H89": 160}, "imaginary_wavenumber_per_cm": 457, "bonded_neighbours_Å": {"Ge45": "Ge49 2.42, Ge37 2.43, Ge39 2.45, Ge28 2.47", "Ge49": "F87 1.76, F73 1.79, F85 1.82, F86 2.31, H89 1.80, Ge45 2.42", "H89": "Ge49 1.80"}, "loewdin_charges_e": {"Ge45": -0.01, "Ge49": 1.31, "H89": 0.16, "mean of all atoms": 0.03}, "moments_muB": {"cell": 1.0, "H89": 0.46, "Ge49": 0.14, "F73": 0.11}, "gap_eV": {"r²SCAN+rVV10": 0.29, "HSE06-D3(BJ)": 0.72}, "dipole_e_Å": -1.89}, {"state": "intermediate 1", "is": "a minimum", "energy_eV": -1.25, "lengths_Å": {"Ge49–H89": 1.5, "Ge49–Ge45": 2.44}, "stiff_vibrations_per_cm": [2241], "bonded_neighbours_Å": {"Ge45": "Ge37 2.43, Ge49 2.44, Ge39 2.45, Ge28 2.47", "Ge49": "H89 1.50, F87 1.77, F85 1.81, F73 2.25, Ge45 2.44", "H89": "Ge49 1.50"}, "loewdin_charges_e": {"Ge45": 0.02, "Ge49": 1.16, "H89": 0.02, "mean of all atoms": 0.03}, "moments_muB": {"cell": 1.0, "Ge59": 0.26, "Ge53": 0.11}, "gap_eV": {"r²SCAN+rVV10": 0.43, "HSE06-D3(BJ)": 0.73}, "dipole_e_Å": -1.92, "other_bonds_since_the_reactants": "Ge53–F73 formed"}, {"state": "saddle 2", "is": "a saddle", "energy_eV": -1.04, "lengths_Å": {"Ge49–H89": 1.5, "Ge49–Ge45": 2.59}, "angles_deg": {"Ge45–Ge49–H89": 164}, "imaginary_wavenumber_per_cm": 172, "stiff_vibrations_per_cm": [2252], "bonded_neighbours_Å": {"Ge45": "Ge37 2.44, Ge39 2.45, Ge28 2.46, Ge49 2.59", "Ge49": "H89 1.50, F87 1.77, F73 1.84, F85 1.84, F86 2.27, Ge45 2.59", "H89": "Ge49 1.50"}, "loewdin_charges_e": {"Ge45": 0.04, "Ge49": 1.33, "H89": 0.0, "mean of all atoms": 0.03}, "moments_muB": {"cell": 1.0, "Ge45": 0.13}, "gap_eV": {"r²SCAN+rVV10": 0.09, "HSE06-D3(BJ)": 0.21}, "dipole_e_Å": -1.98}, {"state": "the path's end", "is": "a minimum", "energy_eV": -2.28, "lengths_Å": {"Ge49–H89": 1.5, "Ge49–Ge45": 4.39}, "stiff_vibrations_per_cm": [2285], "bonded_neighbours_Å": {"Ge45": "Ge37 2.43, Ge39 2.44, Ge28 2.44", "Ge49": "H89 1.50, F87 1.70, F73 1.71, F85 1.73", "H89": "Ge49 1.50"}, "loewdin_charges_e": {"Ge45": 0.14, "Ge49": 1.65, "H89": -0.01, "mean of all atoms": 0.03}, "moments_muB": {"cell": 1.0, "Ge45": 0.47}, "gap_eV": {"r²SCAN+rVV10": 0.91, "HSE06-D3(BJ)": 1.24}, "dipole_e_Å": -1.59, "other_bonds_since_the_reactants": "Ge49–F86 parted"}, {"state": "the surface after the step", "is": "a minimum", "bonded_neighbours_Å": {"Ge45": "Ge39 2.43, Ge28 2.44, Ge37 2.44"}, "loewdin_charges_e": {"Ge45": 0.11, "mean of all atoms": 0.03}, "moments_muB": {"cell": 1.0, "Ge45": 0.49}, "gap_eV": {"r²SCAN+rVV10": 0.91, "HSE06-D3(BJ)": 1.24}, "band_edges_from_the_vacuum_eV": {"r²SCAN+rVV10": {"highest_filled": -7.1, "lowest_empty": -6.19}, "HSE06-D3(BJ)": {"highest_filled": -7.35, "lowest_empty": -6.11}}, "dipole_e_Å": -1.89}, {"state": "the leaving gas", "is": "a molecule of GeHF₃", "lengths_Å": {"Ge49–H89": 1.5}, "stiff_vibrations_per_cm": [2252], "bonded_neighbours_Å": {"Ge49": "H89 1.50, F87 1.70, F85 1.70, F73 1.70", "H89": "Ge49 1.50"}, "loewdin_charges_e": {"Ge49": 1.72, "H89": -0.04, "mean of all atoms": 0.05}, "homo_lumo_gap_eV": {"r²SCAN+rVV10": 8.68, "HSE06-D3(BJ)": 9.79}}]}, "structures": {"about": "Positions in Å of the reacting groups and the atoms that hold them, with the vacuum along +z. The minima and saddles are r²SCAN+rVV10's. The slab is periodic in its plane, so two bonded atoms may be printed a cell apart.", "the path's start": "Ge28 5.99 1.43 11.30; Ge37 3.96 -1.57 13.17; Ge39 8.06 -1.51 13.23; Ge45 5.98 -0.21 13.15; Ge49 5.96 0.28 15.52; F73 4.77 0.95 16.57; F85 7.49 0.82 16.12; F86 5.61 2.43 14.69; F87 5.99 -1.35 16.16; H89 6.73 0.04 18.70", "saddle 1": "Ge28 5.99 1.40 11.31; Ge37 3.96 -1.56 13.22; Ge39 8.06 -1.52 13.26; Ge45 5.99 -0.22 13.16; Ge49 5.99 0.27 15.53; F73 4.37 0.62 16.20; F85 7.77 0.59 15.67; F86 5.53 2.39 14.73; F87 6.05 -1.36 16.19; H89 6.25 1.18 17.07", "saddle 2": "Ge28 6.00 1.36 11.33; Ge37 3.99 -1.51 13.27; Ge39 8.04 -1.47 13.26; Ge45 6.00 -0.12 13.30; Ge49 5.91 0.34 15.85; F73 4.09 0.19 15.60; F85 7.68 0.65 15.49; F86 5.48 2.35 14.89; F87 6.06 -1.41 16.10; H89 5.85 1.01 17.19", "the path's end": "Ge28 5.99 1.40 11.24; Ge37 4.05 -1.44 13.17; Ge39 8.03 -1.45 13.26; Ge45 6.04 -0.04 13.21; Ge49 6.40 0.22 17.57; F73 4.91 1.05 17.41; F85 6.86 0.01 15.92; F86 5.49 2.12 14.71; F87 5.98 -1.33 18.13; H89 7.44 0.88 18.43"}, "notes_on_the_results": {"doubts": ["By the path's end, Ge49–F86 parted too. The equation doesn't show that, and the energies include it.", "One of the potential's lowest adsorbed complexes reacted as DFT relaxed it, by this step or another, so there may be a way with no barrier.", "The program warned of the electronic state or energy of intermediate 1 (changed spin)."]}, "run_times": ["r²SCAN+rVV10 relaxation, with the learned potential PET-MAD choosing the steps, 11 runs (84 to 89 atoms): 72 to 1,437 s each on 16 vCPUs (AMD EPYC, AMD EPYC 9755, Intel Xeon).", "r²SCAN+rVV10 single point, with a search for lower electronic states, 19 runs (84 to 89 atoms): 170 to 755 s each on 16 vCPUs (AMD EPYC, AMD EPYC 9755, Intel Xeon, Intel Xeon 6975P-C).", "search for the lowest product with the learned potential PET-MAD and D3(BJ), 3 runs (86 to 89 atoms): 135 to 246 s each on 16 vCPUs (AMD EPYC).", "r²SCAN+rVV10 relaxation of a molecule in the DFT code, with the learned potential PET-MAD choosing the steps, 5 runs (1 to 5 atoms): 16 to 69 s each on 8 vCPUs (AMD EPYC, Intel Xeon).", "r²SCAN+rVV10 single point of a molecule in the DFT code, with a search for lower electronic states, 5 runs (1 to 5 atoms): 18 to 44 s each on 8 vCPUs (AMD EPYC, AMD EPYC 9755, Intel Xeon).", "relaxations with the learned potential PET-MAD and D3(BJ) (88 atoms): 264 s on 8 vCPUs (AMD EPYC).", "search for the step's paths with the learned potential PET-MAD and D3(BJ) (89 atoms): 1,011 s on 16 vCPUs (Intel Xeon).", "starts for a second search with the learned potential PET-MAD and D3(BJ) (89 atoms): 179 s on 8 vCPUs (Intel Xeon).", "searches for saddles and their ends with a learned potential, and not DFT (89 atoms): 235 s on one shared H100.", "r²SCAN+rVV10 search for saddles and their ends in the DFT code, with the learned potential PET-MAD choosing the steps, 2 runs (89 atoms): 7,457 to 8,062 s each on 16 vCPUs (AMD EPYC, AMD EPYC 9755).", "first guesses at the step's saddles with the learned potential PET-MAD and D3(BJ) (89 atoms): 228 s on 16 vCPUs (AMD EPYC).", "relaxations with a learned potential, and not DFT (84 atoms): 5 s on one shared H100.", "checks of the proposed structures with the learned potential PET-MAD and D3(BJ) (89 atoms): 53 s on 8 vCPUs (Intel Xeon).", "rev-vdW-DF2 single point of a molecule in the DFT code, with a search for lower electronic states, 2 runs (1 to 5 atoms): 14 to 22 s each on 8 vCPUs (AMD EPYC).", "RPBE single point of a molecule in the DFT code, with a search for lower electronic states, 2 runs (1 to 5 atoms): 9 to 16 s each on 8 vCPUs (AMD EPYC).", "HSE06-D3(BJ) single point of a molecule in the DFT code, with a search for lower electronic states, 2 runs (1 to 5 atoms): 10 to 28 s each on 8 vCPUs (AMD EPYC).", "rev-vdW-DF2 single point, with a search for lower electronic states (88 atoms): 100 s on 16 vCPUs (AMD EPYC).", "RPBE single point, with a search for lower electronic states (88 atoms): 97 s on 16 vCPUs (AMD EPYC).", "HSE06-D3(BJ) single point, with a search for lower electronic states (88 atoms): 31 s on one H100.", "rev-vdW-DF2 single points on 4 structures in the DFT code, with a search for lower electronic states (89 atoms): 1,277 s on 16 vCPUs (Intel Xeon).", "RPBE single points on 4 structures in the DFT code, with a search for lower electronic states (89 atoms): 696 s on 16 vCPUs (AMD EPYC).", "HSE06-D3(BJ) single points on 4 structures in the DFT code, with a search for lower electronic states (89 atoms): 119 s on one H100.", "r²SCAN+rVV10 force constants by finite differences in the DFT code, 11 runs (84 to 89 atoms): 1,058 to 7,123 s each on 16 vCPUs (AMD EPYC, Intel Xeon, Intel Xeon 6975P-C).", "r²SCAN+rVV10 force constants by finite differences in the DFT code, 2 runs (1 to 5 atoms): 32 to 317 s each on 8 vCPUs (AMD EPYC, Intel Xeon).", "search for open lines to the bond with the learned potential PET-MAD and D3(BJ) (89 atoms): 484 s on 16 vCPUs (AMD EPYC).", "r²SCAN+rVV10 search for a direct attack in the DFT code, with the learned potential PET-MAD choosing the steps, 5 runs (89 atoms): 1,440 to 8,519 s each on 16 vCPUs (AMD EPYC, Intel Xeon).", "rev-vdW-DF2 single points on 6 structures in the DFT code, with a search for lower electronic states (89 atoms): 982 s on 16 vCPUs (AMD EPYC).", "RPBE single points on 6 structures in the DFT code, with a search for lower electronic states (89 atoms): 824 s on 16 vCPUs (AMD EPYC).", "HSE06-D3(BJ) single points on 6 structures in the DFT code, with a search for lower electronic states (89 atoms): 169 s on one H100.", "single points of a molecule or a capped cluster in HSE06-D3(BJ), ωB97M-V, r²SCAN+rVV10, in a triple-zeta basis, in the DFT code, 4 runs (29 to 30 atoms): 32 to 92 s each on 16 vCPUs (AMD EPYC, Intel Xeon 6975P-C).", "single points of a molecule or a capped cluster in HSE06-D3(BJ), ωB97M-V, r²SCAN+rVV10, in a triple-zeta basis, in the DFT code, 3 runs (1 to 25 atoms): 4 to 67 s each on 8 vCPUs (AMD EPYC, AMD EPYC 9755)."]}